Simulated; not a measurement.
{"film": "silicon-rich hydrogenated amorphous silicon nitride (SiN:H) with 13% H", "guest": "Hf", "charge": "0", "method": "Plane-wave PAW DFT in our DFT code, at Γ, in fixed periodic cells with one added atom of the guest. Many starts were proposed by a learned potential, and r²SCAN found every structure here, with a cutoff of 330 eV, coarse grids and a held total spin. Energies are single points at those structures, with a free spin and the program's search for lower electronic states, in r²SCAN, r²SCAN+rVV10 and PBEsol at 570 eV, and in HSE06 and DD-PBE0 at 510 eV. (The cutoffs are smooth, and the program's warnings quote their upper ends, 10% higher.) Another method may prefer another site, spin or path than r²SCAN's. DD-PBE0 is PBE0 with 1/ε∞ of exact exchange, here 0.25. A full shell with a wide gap was tested for a magnetic state only in r²SCAN. There is no spin–orbit coupling, and no thermal or zero-point term. A cell's highest filled and lowest empty Kohn–Sham levels are given where they lie at the guest, shifted for its images, which can put them outside the gap.", "cells": "The film is modelled by 5 periodic cells, with no surface, which were chosen from 12 for a low energy and a wide gap. Each was built from chosen groups, with no dangling bond, by Wooten, Winer and Weaire's bond switching on our own rough springs, at a chosen 2.6 g/cm³, so its chemistry is assumed, and a deposited film has more defects. The learned potential PET-MAD-S 1.6 then relaxed each, with or without a brief anneal, and kept whichever of 50 or more local disturbances lowered it, and r²SCAN+rVV10 relaxed it to zero stress. This record uses 2 of them.", "check_against_measurements": "This film and charge haven't been checked. In the method's main check, which it missed, singly charged ions' barriers in SiO₂ and As₂Se₃ were about a quarter too low. Six looser comparisons were from 56% too low to 31% too high, and four disputed or doubtful measurements were missed by factors of 2 to 9.", "known_errors": "Cells' barriers scatter by a median 21% of their mean. A missed chain leaves a barrier too high, and a missed site too low. Searched twice as hard from another seed, 11 barriers under 2.8 eV moved by a mean of 7% (37% at worst). Higher ones are usually too high: 11 moved by a mean of 12% (39% at worst), mostly downwards. The RPA, at r²SCAN's structures, differed from 113 full shells' barriers by a mean of 4%, and VASP's r²SCAN from 14 barriers by 1%. In cells four times as large, 9 barriers at charge +1 moved by a mean of 1.4%, and 3 other saddles weren't found again. Real films have rarer and deeper traps, and other defects, than a few small cells do.", "film_alone": {"atoms_in_a_cell": {"Si": 52, "N": 56, "H": 16}, "density_g_per_cm3": 2.63, "r²SCAN_permittivity_at_Γ_as_a_median_of_three_cells": {"static": 7.06, "optical": 4.07}, "gap_at_Γ_eV": {"r²SCAN": 2.62, "r²SCAN+rVV10": 2.59, "PBEsol": 2.21, "HSE06": 3.29, "DD-PBE0": 4.03}, "flaws_summed_over_these_cells": {"Si with 3 bonds": 2}}, "definitions": "A cell's barrier is the highest top on the lowest chain of hops found that takes the guest from its lowest site to a site at least 10 Å away, and counts from the lowest site. The search, in r²SCAN, pulled the guest from the low sites in many directions, ran elastic bands between some of them, converged the saddles that mattered, and relaxed to both sides of each. The other methods were run only at the first site and r²SCAN's one or two highest tops, so they can miss their own highest. It's that atom's own barrier, with no field and no other defect. The charge is the whole cell's, and the barrier has no correction for its images. The film's strain energy is that of its atoms as they stand, with the guest taken away, over the untouched film. Its lasting change compares the last site with the first, each emptied and relaxed. Two of the film's atoms count as bonded up to 0.33 Å over their covalent radii's sum, unless both are Si, Ge, B or P and they share two or more N, O or C neighbours. A bond is listed as broken or made only if their distance also changes by over 0.5 Å, and a metal's contacts with metals, Si or Ge aren't listed.", "this_charge's_mean_energy_over_the_stablest_at_mid-gap_eV": {"r²SCAN": 0.0, "HSE06": 0.0}, "mean_barrier_eV": {"r²SCAN": 4.25, "r²SCAN+rVV10": 4.2, "PBEsol": 3.7, "HSE06": 4.49, "DD-PBE0": 4.51}, "methods_spread_percent_of_r²SCAN's": 19, "methods_agree_on_the_cells'_order": true, "rates": {"about": "log₁₀ of the rate a second of such a move, from each method's mean barrier, with an assumed prefactor of 10¹³ a second, no field, and the film and the charge unchanged. An error of 0.2 eV is 1.5 powers of ten at 400 °C.", "100 °C": {"r²SCAN": -44.4, "r²SCAN+rVV10": -43.7, "PBEsol": -37.0, "HSE06": -47.6, "DD-PBE0": -47.9, "r²SCAN's_slowest_and_fastest_cells": [-50.9, -37.9]}, "400 °C": {"r²SCAN": -18.8, "r²SCAN+rVV10": -18.4, "PBEsol": -14.7, "HSE06": -20.6, "DD-PBE0": -20.8, "r²SCAN's_slowest_and_fastest_cells": [-22.4, -15.2]}}, "by_cell": {"cell 1": {"search": "12 paths that a learned potential proposed, 488 pulls (195 of them drawing together atoms of the film that had lost a bond) and 19 bands met 248 sites and 75 converged saddles, in 22,023 force calls, of which the last 7,511 gained little or nothing.", "barrier_eV": {"r²SCAN": 3.77, "r²SCAN+rVV10": 3.74, "PBEsol": 3.32, "HSE06": 3.94, "DD-PBE0": 3.96}, "r²SCAN": {"lowest_site": {"film's_bonds_changed": {"broken": {"Si–H": 1, "Si–Si": 1, "Si–N": 2}, "made": {"Si–Si": 1, "Si–H": 1}}, "neighbours_Å": "N 2.04, N 2.09, H 2.13, N 2.30, Si 2.70, N 2.83, N 2.85", "cell's_moment_μB": 0, "film's_strain_energy_eV": 8.4, "atoms_within_3.6_Å_of_the_guest_xyz": "N -1.00 -1.08 1.41; N 1.63 -0.99 -0.84; H -0.44 1.97 0.69; N -0.32 1.53 -1.68; Si 0.64 2.43 -0.37; Si -1.47 -1.35 -1.81; N 1.69 -1.26 1.89; N -2.79 0.54 0.17; H -1.27 1.89 -1.75; Si 0.15 -2.14 2.02; Si -2.59 -1.17 0.81; Si 2.60 -1.64 0.44; Si 0.00 0.74 -3.22; Si 2.21 -0.94 -2.45; N -0.78 -0.81 -3.30"}, "highest_top": {"distance_from_the_lowest_site_Å": 6.5, "film's_bonds_changed_since_then": {"broken": {"Si–Si": 2, "Si–H": 1, "Si–N": 2}, "made": {"Si–H": 1, "Si–Si": 1, "Si–N": 3}}, "neighbours_Å": "N 2.10, N 2.39, N 2.45, Si 2.47, Si 2.54, N 2.59, Si 2.97", "cell's_moment_μB": 0, "highest_filled_level": {"over_the_film's_valence_edge_eV": 0.35, "share_on_the_guest": 0.2}, "lowest_empty_level": {"over_the_film's_valence_edge_eV": 1.81, "share_on_the_guest": 0.23}, "film's_strain_energy_eV": 7.03, "atoms_within_3.6_Å_of_the_guest_xyz": "N -1.30 -1.65 0.11; N 1.79 -1.57 -0.05; N 1.55 0.65 -1.79; Si 0.19 2.32 0.81; Si 2.12 -0.32 1.36; N -1.88 0.31 1.76; Si -1.07 -1.81 -1.65; Si 2.00 -1.16 -1.71; Si -2.70 -0.80 0.77; Si 0.43 -0.93 2.79; Si 1.67 2.29 -0.93; N 0.54 -1.84 -2.36; N 0.89 2.54 2.36"}, "hops": [{"top_eV": 2.99, "neighbours_at_the_top_Å": "N 2.04, N 2.04, Si 2.44, Si 2.64, Si 2.81", "next_site_eV": 1.99, "neighbours_there_Å": "N 1.99, N 2.15, H 2.34, N 2.40, Si 2.65", "guest_moves_Å": 2.2, "film's_largest_move_Å": 2.3, "lesser_sites_passed": 3}, {"top_eV": 3.36, "top_is": "the highest point of a pull or a band, as no saddle converged", "neighbours_at_the_top_Å": "N 1.96, H 2.04, N 2.29, N 2.36, Si 2.76", "next_site_eV": 2.05, "neighbours_there_Å": "N 1.98, H 1.99, N 2.32, Si 2.79, N 2.85, Si 3.13", "guest_moves_Å": 1.0, "film's_largest_move_Å": 2.1}, {"top_eV": 3.44, "top_is": "a site with next to no barrier beside it", "neighbours_at_the_top_Å": "H 1.83, H 2.09, N 2.17, N 2.58, Si 2.73", "next_site_eV": 2.47, "neighbours_there_Å": "H 1.84, H 2.11, N 2.23, N 2.52, Si 2.69, Si 2.76", "guest_moves_Å": 0.6, "film's_largest_move_Å": 2.8, "lesser_sites_passed": 5}, {"top_eV": 3.75, "neighbours_at_the_top_Å": "H 1.84, N 2.23, N 2.30, Si 2.44, N 2.64, Si 2.71", "next_site_eV": 1.66, "neighbours_there_Å": "N 2.10, N 2.23, N 2.37, N 2.46, Si 2.62, Si 2.67, N 2.73", "guest_moves_Å": 3.7, "film's_largest_move_Å": 2.5, "lesser_sites_passed": 6}, {"top_eV": 3.77, "neighbours_at_the_top_Å": "N 2.10, N 2.39, N 2.45, Si 2.47, Si 2.54, N 2.59, Si 2.97", "next_site_eV": 1.14, "neighbours_there_Å": "N 2.03, N 2.08, N 2.29, N 2.51, Si 2.66, Si 2.70, Si 2.92, N 2.98", "guest_moves_Å": 3.7, "film's_largest_move_Å": 2.1, "lesser_sites_passed": 3}, {"top_eV": 2.59, "neighbours_at_the_top_Å": "N 2.15, N 2.29, N 2.37, Si 2.58, N 2.61, N 2.67, N 2.72, N 2.86, Si 2.93", "next_site_eV": 2.41, "neighbours_there_Å": "N 2.18, N 2.25, N 2.25, Si 2.51, N 2.63, Si 2.64, Si 2.67, N 2.89, Si 3.09", "guest_moves_Å": 1.8, "film's_largest_move_Å": 1.7, "lesser_sites_passed": 1}], "film's_bonds_changed_at_the_end": {"broken": {"Si–Si": 1, "Si–H": 1, "Si–N": 1}, "made": {"Si–H": 1, "Si–Si": 1, "Si–N": 2}}, "lasting_change_in_the_film_eV": -5.63}}, "cell 2": {"search": "8 paths that a learned potential proposed, 638 pulls (272 of them drawing together atoms of the film that had lost a bond) and 18 bands met 318 sites and 57 converged saddles, in 30,895 force calls, of which the last 7,694 gained little or nothing.", "barrier_eV": {"r²SCAN": 4.73, "r²SCAN+rVV10": 4.66, "PBEsol": 4.07, "HSE06": 5.03, "DD-PBE0": 5.06}, "r²SCAN": {"lowest_site": {"film's_bonds_changed": {"broken": {"Si–N": 4}, "made": {"Si–N": 2, "Si–Si": 1}}, "neighbours_Å": "N 2.11, N 2.14, H 2.17, N 2.34, N 2.57, Si 2.61, Si 3.06", "cell's_moment_μB": 0, "highest_filled_level": {"over_the_film's_valence_edge_eV": 0.49, "share_on_the_guest": 0.19}, "lowest_empty_level": {"over_the_film's_valence_edge_eV": 2.18, "share_on_the_guest": 0.38}, "film's_strain_energy_eV": 6.9, "atoms_within_3.6_Å_of_the_guest_xyz": "N -0.92 0.07 1.89; N 1.84 0.39 1.02; H 1.09 -0.88 -1.66; N -1.99 1.22 -0.18; N 1.12 2.21 -0.68; Si 0.79 -2.49 0.02; Si -1.53 1.65 1.50; Si 2.29 1.93 0.58; Si -1.68 -2.11 -1.44; N -0.35 2.91 1.41; Si 2.81 -0.92 1.44; N 2.43 -2.25 0.43; Si -2.20 2.06 -1.69; Si 1.36 -0.55 -3.14; Si -3.48 0.32 0.18; Si -1.70 -1.09 2.87; Si -0.05 3.52 -0.22"}, "highest_top": {"distance_from_the_lowest_site_Å": 2.8, "film's_bonds_changed_since_then": {"broken": {"Si–N": 2, "Si–Si": 1}, "made": {"Si–N": 3}}, "neighbours_Å": "H 1.88, N 2.25, N 2.34, Si 2.53, N 2.53, N 2.53, Si 2.58, Si 2.62, Si 2.80", "cell's_moment_μB": 0, "highest_filled_level": {"over_the_film's_valence_edge_eV": 1.32, "share_on_the_guest": 0.25}, "lowest_empty_level": {"over_the_film's_valence_edge_eV": 2.18, "share_on_the_guest": 0.23}, "film's_strain_energy_eV": 5.81, "atoms_within_3.6_Å_of_the_guest_xyz": "H 1.21 -1.35 0.51; N -1.37 -0.53 1.70; N 2.15 -0.26 0.64; N 1.31 1.79 -0.75; Si -1.35 1.03 -1.87; N -0.61 -2.17 -1.16; N 1.54 -0.77 -1.86; Si 2.37 0.50 -0.88; Si -2.59 0.22 0.39; Si -0.02 -1.17 -2.54; Si 1.91 0.68 2.02; Si -0.55 0.57 2.82; N -1.35 -0.19 -3.08; N -3.17 -1.28 -0.35"}, "hops": [{"top_eV": 3.16, "neighbours_at_the_top_Å": "N 2.08, H 2.11, N 2.23, N 2.28, N 2.56, Si 2.64, Si 2.94", "next_site_eV": 0.31, "neighbours_there_Å": "N 2.05, N 2.13, H 2.21, N 2.42, N 2.54, Si 2.67, Si 2.92", "guest_moves_Å": 0.3, "film's_largest_move_Å": 2.9}, {"top_eV": 2.89, "neighbours_at_the_top_Å": "N 2.03, H 2.13, N 2.22, N 2.43, Si 2.54, Si 2.89, N 2.96", "next_site_eV": 0.74, "neighbours_there_Å": "N 2.04, N 2.09, N 2.28, Si 2.45, Si 2.74, N 3.03", "guest_moves_Å": 1.0, "film's_largest_move_Å": 3.1, "lesser_sites_passed": 2}, {"top_eV": 4.73, "neighbours_at_the_top_Å": "H 1.88, N 2.25, N 2.34, Si 2.53, N 2.53, N 2.53, Si 2.58, Si 2.62, Si 2.80", "next_site_eV": 1.77, "neighbours_there_Å": "H 1.83, H 1.87, N 2.08, N 2.33, Si 2.58, N 2.65", "guest_moves_Å": 5.6, "film's_largest_move_Å": 2.4, "lesser_sites_passed": 5}, {"top_eV": 4.6, "neighbours_at_the_top_Å": "N 2.05, N 2.15, Si 2.44, Si 2.44, N 2.65, N 2.70, Si 2.81", "next_site_eV": 1.78, "neighbours_there_Å": "N 2.04, N 2.26, N 2.27, Si 2.51, N 2.69", "guest_moves_Å": 2.6, "film's_largest_move_Å": 2.4, "lesser_sites_passed": 6}, {"top_eV": 4.44, "neighbours_at_the_top_Å": "N 2.02, N 2.15, N 2.28, Si 2.54, N 2.96", "next_site_eV": 1.66, "neighbours_there_Å": "N 2.04, N 2.13, N 2.16, N 2.21, Si 2.61, N 2.62, N 2.93, Si 3.38", "guest_moves_Å": 3.1, "film's_largest_move_Å": 2.5, "lesser_sites_passed": 4}, {"top_eV": 4.09, "neighbours_at_the_top_Å": "N 2.02, N 2.04, H 2.28, Si 2.55, N 2.58, N 2.60, N 2.69", "next_site_eV": 3.64, "neighbours_there_Å": "N 1.98, N 2.05, H 2.13, H 2.16, N 2.41, Si 2.69, N 2.79", "guest_moves_Å": 2.4, "film's_largest_move_Å": 1.7, "lesser_sites_passed": 1}], "film's_bonds_changed_at_the_end": {"broken": {"Si–N": 5, "Si–Si": 1}, "made": {"Si–N": 4}}, "lasting_change_in_the_film_eV": -1.52}}}, "doubts": ["Some of these results are doubtful; see the notes after them."], "notes_on_the_results": {"doubts": ["At the lowest site in cell 2, the guest binds to or undoes a flaw of the cell's own (Si with 3 bonds), which may hold some of the charge, and may be rarer in a real film.", "In cell 2 the guest leaves the film damaged, so a lower way probably exists, which may be a collective one."]}, "run_times": ["further relaxations at one charge, in r²SCAN at the searches' cutoff, in our DFT code, 2 runs (125 atoms): 93 to 105 s each on one H100.", "a stretch of the search for hops, in r²SCAN at the searches' cutoff, in our DFT code, 5 runs (125 atoms): 531 to 1,901 s each on one H100.", "searches for saddles and their ends with a learned potential, and not DFT, 4 runs (125 atoms): 712 to 772 s each on one shared H100.", "saddles from proposed paths, in r²SCAN at the searches' cutoff, in our DFT code, 2 runs (125 atoms): 281 to 362 s each on one H100.", "single points in r²SCAN, with the search for lower states, in our DFT code, 8 runs (124 to 125 atoms): 107 to 957 s each on 8 vCPUs (AMD EPYC 9755).", "single points in r²SCAN, then r²SCAN+rVV10, then PBEsol, with the search for lower states, in our DFT code, 6 runs (125 atoms): 204 to 499 s each on 8 vCPUs (AMD EPYC 9755).", "single points in HSE06, then DD-PBE0, with the search for lower states, in our DFT code, 6 runs (125 atoms): 27 to 44 s each on one H100.", "relaxations of the film with the guest taken out, in r²SCAN at the searches' cutoff, in our DFT code, 2 runs (124 atoms): 233 to 339 s each on 4 vCPUs (AMD EPYC 9755).", "bands that could complete a lower chain, in r²SCAN at the searches' cutoff, in our DFT code, 2 runs (125 atoms): 38 to 43 s each on one H100."]}